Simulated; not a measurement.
{"formula": "Er2Al3Ge4", "space_group": "Cmce", "property": "Bader charges", "method": {"name": "r²SCAN, with Bader's analysis of the density", "program": "our DFT code", "known_error": "In our tests on ten compounds of lanthanides with 4f in the core, our DFT code's charge on the lanthanide was 0.03 to 0.08 e higher than VASP's, and no other element's differed by more."}, "notes": ["Sites are numbered by element in the order of the structure's list, and are given only where an element's atoms differ by 0.05 e or more.", "A Bader charge is not an oxidation state: in a salt it's usually smaller, and in an alloy it also counts how the atoms share the space.", "Our own script averages the atoms' charges, and gives any maximum of the density on a bond between two like atoms of a non-metal or metalloid to those atoms.", "Electrons between the atoms, as in an electride, count as an atom's unless the density has a maximum there.", "The remaining notes are on the crystal's structure and ground state.", "Er is calculated as trivalent, with its 4f electrons held in the core, so their moment and levels are left out. Its PAW file is pslibrary's, regenerated with an added f projector that was set by agreement with VASP."], "structure": {"cell": {"a": 5.996, "b": 14.558, "c": 7.787}, "sites": [["Er", "8f", 0, 0.1144, 0.4192], ["Al", "4a", 0, 0, 0], ["Al", "8e", 0.25, 0.2846, 0.25], ["Ge", "8e", 0.25, 0.4563, 0.25], ["Ge", "8f", 0, 0.1866, 0.0549]], "relaxed_in": "r²SCAN", "starting_structure": "a calculated one from the Materials Project"}, "values": {"mean_charges_e": {"Er": 1.57, "Al": 1.52, "Ge": -1.92}, "charges_of_unlike_sites_e": {"Al1": 1.69, "Al2": 1.43, "Ge1": -1.79, "Ge2": -2.05}, "mean_basin_volumes_Å3": {"Er": 16.4, "Al": 9.1, "Ge": 27.4}}, "ground_state": {"method": "r²SCAN", "program": "our DFT code", "energy_above_hull_meV_per_atom": 62, "magnetic_order_without_4f_moments": "none"}, "run_times": {"this_property": ["Our DFT code, r²SCAN single point with Bader charges (18 atoms, 300 k-points): 30 s on 16 vCPUs (AMD EPYC)."]}}